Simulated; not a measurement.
{"formula": "Bi4Al7CrO18", "space_group": "P2", "property": "magnetic ground state among collinear orders", "method": {"name": "r²SCAN+U (U = 1 eV on Cr)", "program": "dft", "known_error": "On oxides and halides with a U in our tests, it told rightly whether a magnet has a net moment or is an antiferromagnet in 158 of 184, missed measured ordered moments by 0.3 μB on average, and gave an order to 10 of 11 that really have none. Its competing phases and elements may have used any of our builds. Put on one zero, their energies agreed within 0.13 meV per atom in nine of ten, but about one magnetic run in fifty ended in another state."}, "notes": ["The moments are spins alone, and a site's is that within a sphere whose radius is about 0.4 of its atom's shortest bond.", "The values with spin–orbit coupling rest on a further run, with no atom moved and the spins started along c. All the others leave it out.", "In our tests on oxides, the gap in r²SCAN with a U missed measured ones by 0.5 eV on average, and was about as often too wide as too narrow.", "With spin–orbit coupling a gap in r²SCAN+U is usually too narrow, so it needn't be nearer the real one than the gap without."], "caution": "Some of these results are doubtful; see the notes after them.", "values": {"magnetic_order": "ferromagnetic", "kind_of_order_is_decided_in_this_method": false, "net_moment_μB_per_formula_unit": 3.0, "magnetisation_T": 0.096, "site_moments_μB": {"Cr": 2.41}, "with_spin_orbit": {"sizes_of_spin_moments_μB": {"Cr": 2.4}, "net_spin_moment_μB_per_formula_unit": 2.99}, "without_it_on_the_same_k_points": {"sizes_of_spin_moments_μB": {"Cr": 2.41}, "net_spin_moment_μB_per_formula_unit": 3.0}, "list_of_orders": [{"order": "spins opposed in all of the Cr–Cr pairs at 5.74 Å, none at 7.76 Å and all at 8.15 Å", "energy_meV_per_magnetic_atom": -0.9}, {"order": "spins opposed in all of the Cr–Cr pairs at 5.74 Å, all at 7.76 Å and all at 8.15 Å", "energy_meV_per_magnetic_atom": -0.9}, {"order": "spins opposed in all of the Cr–Cr pairs at 5.74 Å, all at 7.76 Å and none at 8.15 Å", "energy_meV_per_magnetic_atom": -0.9}, {"order": "spins opposed in all of the Cr–Cr pairs at 5.74 Å, none at 7.76 Å and none at 8.15 Å", "energy_meV_per_magnetic_atom": -0.8}, {"order": "parallel spins", "energy_meV_per_magnetic_atom": 0}]}, "structure": {"cell": {"a": 7.76, "b": 5.742, "c": 8.148, "beta": 90.08}, "sites": [["Bi", "2e", 0.1703, 0.0003, 0.6687], ["Bi", "2e", 0.327, 0, 0.1669], ["Al", "1a", 0, 0.2636, 0], ["Al", "1a", 0, 0.7408, 0], ["Al", "1d", 0.5, 0.7408, 0.5], ["Al", "2e", 0.1464, 0.5033, 0.3379], ["Al", "2e", 0.3505, 0.5044, 0.8403], ["Cr", "1d", 0.5, 0.2599, 0.5], ["O", "1b", 0, 0.5021, 0.5], ["O", "1c", 0.5, 0.5098, 0], ["O", "2e", 0.1237, 0.7512, 0.2059], ["O", "2e", 0.1265, 0.2537, 0.2068], ["O", "2e", 0.1375, 0.5023, 0.9149], ["O", "2e", 0.1417, 0.0021, 0.933], ["O", "2e", 0.3539, 0.9923, 0.4315], ["O", "2e", 0.3596, 0.5125, 0.4108], ["O", "2e", 0.3708, 0.2518, 0.7133], ["O", "2e", 0.3719, 0.7504, 0.7072]], "relaxed_in": "r²SCAN+U (U = 1 eV on Cr)", "starting_structure": "a calculated one from the Materials Project"}, "ground_state": {"method": "r²SCAN+U", "program": "dft", "energy_above_hull_meV_per_atom": 0}, "notes_on_the_results": {"notes": ["By their coarse meshes of k-points, the list's energies can be several meV off.", "The lowest orders that were compared lie within 1 meV per magnetic atom of each other, so in this method the crystal would order only below about 10 K, if at all, unless other pairs of spins couple more strongly.", "The magnetic order is undecided, since the lowest states are too close to rank with confidence. One of them has opposed spins and no net moment, and the values are for another.", "No state is clearly lower than this one, of those found from nine collinear starts. The list's distances and energies, per Cr, are from rougher runs with fewer k-points, on the structure relaxed from parallel spins. With the full k-points, and relaxed only where that promised a gain, the best other state lies 0.9 meV per Cr lower. That is so slight that parallel spins are shown by convention. The gap depends on the order: in r²SCAN+U and on the same k-points, another state, with opposed spins and no net moment, has a gap that is 0.09 eV wider. The list leaves out further states, from 0.0 up."]}}